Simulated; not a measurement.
{"formula": "BaAg2SeS", "space_group": "I4cm", "property": "spontaneous polarisation and its reversal", "method": {"name": "r²SCAN+rVV10, by the Berry phase along a path from a relaxed non-polar structure, at 0 K", "program": "The DFT code, with our own scripts for that structure, the path, the branch and the barrier", "known_error": "In our tests on 22 ferroelectric phases, the polarisation at 0 K was typically 28% from the one measured at finite temperature and usually too high, by half or more in all five with barriers under 5 meV per atom. At worst it was 6.6 times the measured one in SrBi₂Ta₂O₉ and 3.5 times in Sn₂P₂S₆, or 1.9 and 2.3 times other published values, which we took up only after seeing those misses. No measurement tests the barrier or the field."}, "notes": ["The polarisation is the change from the reference, a non-polar structure halfway to the reversed crystal, on the one branch that the Berry phase follows over 7 points of a path from there to the crystal, which are interpolated and not relaxed. It is the charge that this route carries, and one that moves other atoms, or turns whole molecules, can give another size or the opposite sign.", "The reference was relaxed with its symmetry held, and is given with its own axes, origin and order of sites.", "The shifts of the crystal's sites run from the reference to the crystal, and are measured from the mean of the S atoms.", "The reference is the top of the path. Another route could be easier.", "The ideal field comes from the path's steepest slope of the energy against the polarisation, with the whole crystal turning over at once. Real crystals switch at far lower fields, by moving the walls between domains, if they don't break down first.", "The search went on to far references, which take a large shear, or a shift of over 1.2 Å for some atom or 0.56 Å as a root mean square.", "Of two far references that were found, DFT was given only the one that a learned potential, PET-OMat, chose after relaxing each itself. No value here is the potential's.", "References were sought only in the crystal's primitive cell. An antipolar order that needs a larger cell wasn't tried, and could lie far lower, even below the crystal.", "Beside a near reference, a far one is taken for the top of the polar well only where a firm path with a low barrier leads to it.", "The remaining notes are on the crystal's structure and ground state.", "r²SCAN+rVV10 puts Cu's and Ag's filled d levels too high, so such a compound's gap is typically 0.6 to 1.1 eV too narrow, and can close."], "structure": {"cell": {"a": 6.479, "c": 12.807}, "sites": [["Ag", "8c", 0.1612, 0.6612, 0], ["Ba", "4a", 0, 0, 0.2119], ["Se", "4b", 0.5, 0, 0.1787], ["S", "4a", 0, 0, 0.449]], "relaxed_in": "r²SCAN+rVV10", "starting_structure": "a calculated one from the Alexandria database"}, "values": {"spontaneous_polarisation_μC_per_cm2": 29.4, "switching_barrier_upper_bound_meV_per_atom": 45.3, "polar_well_depth_upper_bound_meV_per_atom": 45.3, "ideal_switching_field_upper_bound_MV_per_cm": 15.6, "its_components_along_the_axes_μC_per_cm2": {"c": 29.4}, "quanta_between_branches_μC_per_cm2": {"c": 76.3}, "shifts_along_the_polarisation_Å": {"Ag": 0.65, "Ba": 0.16, "Se": -0.26, "S": 0.0}, "reference_band_gap_eV": 0.2, "reference_energy_above_the_crystal_meV_per_atom": 45.3, "reference_structure": {"space_group": "I4/mcm", "cell": {"a": 6.556, "c": 12.028}, "sites": [["Ag", "8h", 0.152, 0.652, 0], ["Ba", "4a", 0, 0, 0.25], ["Se", "4b", 0, 0.5, 0.25], ["S", "4c", 0, 0, 0]]}}, "ground_state": {"method": "r²SCAN+rVV10", "program": "dft", "energy_above_hull_meV_per_atom": 79, "magnetic_order": "none"}, "notes_on_the_results": {"notes": ["The path has a gap at every point that was calculated.", "A far one, in space group Imma, lies 15.4 meV per atom above the crystal. It gives no polarisation, since it has no gap, or one under 0.15 eV, in r²SCAN+rVV10 (whose gaps are usually too narrow)."]}, "run_times": {"this_property": ["r²SCAN+rVV10 relaxation, 3 runs (10 atoms): from 14 s (75 k-points, 3 steps) to 27 s (32 k-points, 7 steps) on 4 vCPUs (AMD EPYC), summing to 56 s.", "r²SCAN+rVV10 relaxation (10 atoms, 147 k-points, 4 steps): 10 s on 16 vCPUs (AMD EPYC).", "r²SCAN+rVV10 single point, 2 runs (10 atoms, 147 k-points): 13 to 18 s each on 4 vCPUs (AMD EPYC).", "r²SCAN+rVV10 single point with band energies, 3 runs (10 atoms): from 9 s (5×5×5 k-mesh, bands at 62 k-points) to 27 s (96 k-points, bands at 521 k-points) on 16 vCPUs (AMD EPYC), summing to 49 s.", "r²SCAN+rVV10 single point with band energies, 2 runs (10 atoms): 9 s (5×5×5 k-mesh, bands at 7 k-points) and 17 s (96 k-points, bands at 9 k-points) on 4 vCPUs (AMD EPYC).", "r²SCAN+rVV10 single point with Berry-phase polarisation, 7 runs (10 atoms, 6×6×6 k-mesh): 18 to 24 s each on 4 vCPUs (AMD EPYC), summing to 2.5 min.", "The learned potential PET-OMat, screening of polarisation-switching paths (10 atoms, 2 paths): 10 s on 4 vCPUs (Intel Xeon).", "Together these used 34 vCPU-minutes."]}}